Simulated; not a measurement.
{"formula": "MgNbVO6", "space_group": "P4_2nm", "property": "relaxed structure and formation energy", "method": {"name": "r²SCAN", "program": "dft", "known_error": "On oxides and halides in our tests, it missed measured formation enthalpies by 0.07 eV per atom and volumes by 1% on average. Its competing phases and elements may have used any of our builds. Put on one zero, their energies agreed within 0.13 meV per atom in nine of ten, but about one magnetic run in fifty ended in another state."}, "notes": ["A learned potential took the relaxation's first steps, and DFT finished it. No distortion of lower symmetry was looked for, except any that an order of spins or orbitals brings, so the crystal may be unstable against one.", "The hull is built from a list of measured and predicted phases of these elements, in the same method. Most of those were relaxed by a learned potential and then loosely by DFT, which in a few left the potential's cell as it was.", "In our tests the cohesive energies of 22 transition metals missed by 0.4 eV per atom on average, and a compound carries its elements' errors in proportion.", "A label such as O1 counts that element's sites, in the structure's order.", "The formation energy is relative to hcp Mg, bcc Nb, bcc V and O₂ molecules.", "Our list of phases has no other structure of this formula, so none was compared.", "The gap in r²SCAN is typically 20 to 30% too narrow, by our tests."], "structure": {"cell": {"a": 4.641, "c": 8.901}, "sites": [["Mg", "2a", 0, 0, 0], ["Nb", "2a", 0, 0, 0.3316], ["V", "2a", 0, 0, 0.6673], ["O", "4c", 0.1865, 0.1865, 0.5166], ["O", "4c", 0.198, 0.198, 0.824], ["O", "4c", 0.2104, 0.2104, 0.1809]], "relaxed_in": "r²SCAN", "before_relaxation": {"source": "a calculated one from the Alexandria database", "space_group": "P4_2nm", "cell": {"a": 4.718, "c": 9.015}, "sites": [["Mg", "2a", 0, 0, 0], ["Nb", "2a", 0, 0, 0.3314], ["V", "2a", 0, 0, 0.6687], ["O", "4c", 0.1867, 0.1867, 0.5143], ["O", "4c", 0.1965, 0.1965, 0.8227], ["O", "4c", 0.2098, 0.2098, 0.1798]]}}, "values": {"formation_energy_eV_per_atom": -2.735, "energy_above_hull_meV_per_atom": 101, "cohesive_energy_eV_per_atom": 6.05, "band_gap_eV": 1.33, "gap_is_direct": true, "least_direct_gap_eV": 1.33, "density_g_per_cm3": 4.58, "volume_Å3_per_atom": 10.65, "magnetic_order": "none", "dimensions_of_bonding": 3, "is_polar": true, "nearest_neighbours_Å": {"V–O": 1.82, "Nb–O": 1.93, "Mg–O": 2.04}, "neighbours": {"Mg": "6 O (2 at 2.04, 2 at 2.06 and 2 at 2.12 Å) [MgO₆ octahedron, angles 79 to 100°]", "Nb": "6 O (2 at 1.93, 2 at 1.98 and 2 at 2.05 Å) [NbO₆ octahedron, angles 73 to 98°]", "V": "6 O (2 at 1.82, 2 at 1.90 and 2 at 1.91 Å) [VO₆ octahedron, angles 85 to 95°]", "O1": "1 V at 1.82 Å, 1 Nb at 2.05 Å and 1 Mg at 2.06 Å", "O2": "1 V at 1.91 Å, 1 Nb at 1.98 Å and 1 Mg at 2.04 Å", "O3": "1 V at 1.90 Å, 1 Nb at 1.93 Å and 1 Mg at 2.12 Å"}, "shortest_distances_of_other_pairs_Å": {"Mg–Nb": 2.95, "Mg–V": 2.96, "Nb–V": 2.99}, "lowest_mixture_of_other_formulas": [{"formula": "Mg2V2O7", "space_group": "P2_1/c", "share_of_atoms": 0.407, "formation_energy_eV_per_atom": -2.782, "structure_is_from": "the Materials Project"}, {"formula": "MgNb2O6", "space_group": "Pbcn", "share_of_atoms": 0.333, "formation_energy_eV_per_atom": -2.993, "structure_is_from": "the Materials Project"}, {"formula": "NbVO5", "space_group": "Pnma", "share_of_atoms": 0.259, "formation_energy_eV_per_atom": -2.718, "structure_is_from": "the Materials Project"}], "energy_above_that_mixture_meV_per_atom": 101}, "notes_on_the_results": {"notes": ["Through its 6 O, Mg shares edges with 1 Nb and 1 V, and corners with 4 Nb and 4 V. Through its 6 O, Nb shares edges with 1 Mg and 1 V, and corners with 4 Mg and 4 V. Through its 6 O, V shares edges with 1 Mg and 1 Nb, and corners with 4 Mg and 4 Nb.", "No moments survive from a start with parallel spins.", "The band gap is direct, at Γ."]}, "run_times": {"relaxation_and_ground_state": ["The learned potential PET-OMat, first guess at the structure, which DFT may not use (18 atoms): 11 s on 4 vCPUs (AMD EPYC).", "r²SCAN single point, 2 runs (18 atoms): 18 s (75 k-points, spin-polarised) and 19 s (192 k-points) on 4 vCPUs (AMD EPYC).", "r²SCAN relaxation (18 atoms, 75 k-points, 8 steps): 19 s on 4 vCPUs (AMD EPYC).", "r²SCAN single point with band energies, 2 runs (18 atoms, 75 k-points): 10 s (bands at 3 k-points) and 20 s (bands at 58 k-points) on 4 vCPUs (AMD EPYC).", "Together these used 6.5 vCPU-minutes."]}}